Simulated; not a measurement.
{"formula": "CdCr2Se4", "space_group": "Fd-3m", "property": "the paramagnet's gap, local moments and mass enhancement, from its d electrons' repulsion", "method": {"name": "DFT+DMFT, starting from the crystal as relaxed in r²SCAN", "program": "w2dynamics 1.1.5; Quantum ESPRESSO 7.5; TRIQS 4.0.2", "settings": {"double_counting": "following", "kelvin": 600, "anion_u": true}, "run_in": "r²SCAN+DMFT at 600 K", "by_quantity": ["band gap: r²SCAN+DMFT at 600 K, paramagnetic"], "in_general": "Dynamical mean-field theory solves open d shells' density–density repulsion by quantum Monte Carlo, without magnetic order, spin–orbit coupling or correlations between atoms. It starts from DFT, with a fixed U lowering anions' p levels. U is from linear response (±0.5 eV), and J 70% of the atom's. Gaps are mostly within 1 eV of measurement (Fe₂O₃'s is nearly doubled), γ within about threefold. Some Mott insulators stay metallic. Its bands are r²SCAN's, or PBEsol's if that loop fails, lets a d count run away or loses a high spin. In our tests its gaps on r²SCAN's and PBEsol's bands differed by up to about 0.8 eV, either way. On r²SCAN's its γ was lower in 9 of 10 metals, typically by 15%, and so further below measurement in 8. On r²SCAN's bands over a third of the high-spin oxides of Mn, Fe and Co didn't settle, and so got no values. On PBEsol's, the fluoride MnF₂'s gap is 2 to 4 eV too narrow. Quantum ESPRESSO gives the bands and U. TRIQS gives the orbitals and lattice sums, and w2dynamics the Monte Carlo, which TRIQS repeats. Our own scripts run the loop, fit the self-energy, and derive gaps, masses and γ.", "caveats": ["A broad band may give none, though it holds many states. The gap is found from a self-energy that is continued from imaginary frequencies, so gaps that differ by under about 0.4 eV may differ only by noise.", "Hund's coupling, the double counting and the use of a U on anions were chosen here to suit measured gaps, masses and heat capacities, perhaps including this crystal's."]}, "notes": ["DFT+DMFT of the paramagnet at 600 K, by w2dynamics and TRIQS on Quantum ESPRESSO's r²SCAN bands without spin (with a GGA's pseudopotentials). The p levels are lowered by a fixed U, from linear response in other compounds: 3 eV on Se. The d shells have U from linear response in PBEsol and J at 70% of the free atom's: 4.4 and 0.70 eV for Cr."], "values": {"paramagnet's_state_by_DMFT_(insulator_semimetal_bad_metal_damped_metal_or_Fermi_liquid)": "insulator", "paramagnet's_gap_by_DMFT_in_eV": 1.4, "magnetic_ions'_share_of_the_states_at_the_poorer_edge_of_the_gap_by_DMFT_taken_as_0_if_there_is_no_gap_or_a_wide_band_sets_it_in_%": 35, "mass_enhancement_by_DMFT": null, "electronic_heat_capacity_coefficient_γ_by_DMFT_per_formula_unit_in_mJ/(mol_K²)": null, "paramagnet's_largest_lasting_local_moment_along_one_axis_by_DMFT_in_μB": 3.2, "largest_instantaneous_local_moment_along_one_axis_by_DMFT_in_μB": 3.38}, "structure": {"origin_choice": 2, "cell": {"a": 10.81}, "sites": [["Cd", "8a", 0.125, 0.125, 0.125], ["Cr", "16d", 0.5, 0.5, 0.5], ["Se", "32e", 0.2646, 0.2646, 0.2646]], "relaxed_in": "r²SCAN", "starting_structure": "a measured one from the Crystallography Open Database"}, "notes_on_the_results": {"notes": ["The paramagnet is an insulator, with a gap of 1.4 eV, where the bands have none. In their nearest 0.5 eV, the main bodies of states are 35% Cr d on the filled side and 67% Cr d on the empty one.", "Cr's d shell holds 4.45 electrons with its share of the bonds (4.70 in the bands), and that number fluctuates by ±0.80. Electrons in each orbital, lowest level first: t₂g 1.04; t₂g 1.04 × 2; eg 0.67 × 2.", "Cr's moment is 3.38 μB at any instant, as a root mean square along one axis, and 3.19 μB of that lasts rather than being screened. Its d states peak at about −1.4 and +1.6 eV from the middle of the gap. Peaks that lie over 1 eV away are rough, and may merge. A broad band may give none, though it holds many states. The gap is found from a self-energy that is continued from imaginary frequencies, so gaps that differ by under about 0.4 eV may differ only by noise."]}, "run_times": {"this_calculation": ["Quantum ESPRESSO, DFPT@PBEsol linear-response Hubbard U with its ground state (14 atoms, 1 perturbed atom, coarse k- and q-meshes): 3.1 min on 16 vCPUs (AMD EPYC)."]}}